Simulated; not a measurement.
{"formula": "Nd3Mn4Sn4", "space_group": "Immm", "property": "altermagnetism and spin splitting", "method": {"name": "r²SCAN", "program": "our DFT code", "known_error": "Its classing of a given order agreed with a second analysis for all 137 antiferromagnets in our tests, so it is as sure as the calculated order and structure."}, "notes": ["These values belong to the calculated collinear order, which may well not be the real one, and another order would have others.", "The class leaves out the moments of the 4f electrons that are held in the core, and so holds only while those have no order of their own.", "The values leave out spin–orbit coupling.", "The remaining notes are on the crystal's structure and ground state.", "Nd is calculated as trivalent, with its 4f electrons held in the core, so their moment and levels are left out. Its PAW file is pslibrary's, regenerated with an added f projector that was set by agreement with VASP.", "The ground state's values with spin–orbit coupling are our DFT code's without it, plus the changes that VASP finds in r²SCAN, since our DFT code can't add it with our PAW files that hold 4f electrons in the core.", "r²SCAN can give a metal moments that are too large, or that the real one lacks, and can choose the wrong order.", "r²SCAN's large moments on Mn made several metals' volumes over 5% too large in our tests."], "values": {"is_altermagnet_without_4f_moments": false, "largest_spin_moment_within_a_sphere_without_4f_moments_μB": 4.0, "best_other_order_less_best_altermagnet_meV_per_magnetic_atom": -105}, "structure": {"cell": {"a": 4.613, "b": 7.515, "c": 15.085}, "sites": [["Nd", "2a", 0, 0, 0], ["Nd", "4j", 0.5, 0, 0.3744], ["Mn", "8l", 0, 0.3132, 0.3261], ["Sn", "4h", 0, 0.1964, 0.5], ["Sn", "4i", 0, 0, 0.2178]], "relaxed_in": "r²SCAN", "starting_structure": "a calculated one from the Materials Project"}, "ground_state": {"method": "r²SCAN", "program": "our DFT code", "energy_above_hull_meV_per_atom": 0, "magnetic_order_without_4f_moments": "antiferromagnetic"}, "notes_on_the_results": {"notes": ["In the calculated order, spins are parallel out to 2.81 Å, and opposed in all of the Mn–Mn pairs at 3.39 Å and in none at 4.61 Å. The real crystal's pattern can be another.", "It isn't an altermagnet, since an inversion takes one spin's atoms to the other's, which makes the two spins' bands the same at every k-point. Of the orders that were searched, the best altermagnet lies 105 meV per Mn higher. That compares the best order of each sort on the structure and k-points of the search's rougher runs, and so leaves out what each gains by relaxing."]}}